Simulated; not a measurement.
{"formula": "NaMgSbCl6", "space_group": "P-31c", "property": "effective masses", "method": {"name": "r²SCAN+rVV10 without spin–orbit coupling or phonons, as the bare bands' conductivity masses, averaged over each edge's carriers at 300 K", "program": "The DFT code and BoltzTraP2 26.3.1", "known_error": "We have no test on bands as narrow as its holes', whose masses depend strongly on the functional, and whose real carriers often hop as small polarons, while in our tests the electrons' masses of 12 semiconductors were 8% off HSE06's."}, "notes": ["A carrier's mass is the harmonic mean over directions.", "The distance to the next band is the least at one k-point, among the states within 0.1 eV of the edge.", "Spin–orbit coupling on its heavy atoms can change the masses markedly.", "Coordinates of k are in the reciprocal axes of the conventional cell.", "The remaining notes are on the crystal's structure and ground state.", "The gap of a halide in r²SCAN+rVV10 is typically 25 to 35% too narrow, by our tests.", "With spin–orbit coupling a gap in r²SCAN+rVV10 is usually too narrow, so it needn't be nearer the real one than the gap without."], "values": {"electron_mass_mₑ": 1.6, "electron_masses_by_direction_mₑ": {"in the ab plane": 1.1, "along c": 10}, "electron_density_of_states_mass_mₑ": 2.0, "effective_density_of_conduction_states_at_300_K_per_cm3": 7.2e+19, "conduction_bottom_at": "Γ", "distance_to_the_next_conduction_band_eV": 0.0, "hole_mass_mₑ": 7.5, "hole_masses_by_direction_mₑ": {"in the ab plane": 5.6, "along c": 25}, "hole_density_of_states_mass_mₑ": 17, "effective_density_of_valence_states_at_300_K_per_cm3": 1.8e+21, "valence_top_at": "near k = (0.31, 0.02, 0.04)", "distance_to_the_next_valence_band_eV": 0.0}, "structure": {"cell": {"a": 6.594, "c": 12.022}, "sites": [["Na", "2b", 0, 0, 0], ["Mg", "2c", "1/3", "2/3", 0.25], ["Sb", "2d", "2/3", "1/3", 0.25], ["Cl", "12i", 0.0187, 0.3621, 0.1296]], "relaxed_in": "r²SCAN+rVV10", "starting_structure": "a calculated one from the Alexandria database"}, "ground_state": {"method": "r²SCAN+rVV10", "program": "dft", "energy_above_hull_meV_per_atom": 27, "magnetic_order": "none"}, "run_times": {"this_property": ["r²SCAN+rVV10 single point with band energies, 5 runs (18 atoms, 32 k-points): from 6 s (bands at 17 k-points) to 34 s (bands at 320 k-points) on 16 vCPUs (Intel Xeon), summing to 99 s.", "r²SCAN+rVV10 single point with band energies (18 atoms, 32 k-points, bands at 1 k-point): 16 s on 4 vCPUs (Intel Xeon).", "BoltzTraP2, band interpolation and Boltzmann transport (18 atoms, 7 bands, 123 irreducible k-points): 3 s on 4 vCPUs (Intel Xeon).", "Together these used 28 vCPU-minutes."]}}